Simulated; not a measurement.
{"formula": "Na3CrO4", "space_group": "P2_1", "property": "magnetic ground state among collinear orders", "method": {"name": "r²SCAN+U (U = 1 eV on Cr)", "program": "dft", "known_error": "On oxides and halides with a U in our tests, it told rightly whether a magnet has a net moment or is an antiferromagnet in 158 of 184, missed measured ordered moments by 0.3 μB on average, and gave an order to 10 of 11 that really have none. Its competing phases and elements may have used any of our builds. Put on one zero, their energies agreed within 0.13 meV per atom in nine of ten, but about one magnetic run in fifty ended in another state."}, "notes": ["The moments are spins alone, and a site's is that within a sphere whose radius is about 0.4 of its atom's shortest bond.", "With a U, an order of the d orbitals can distort a crystal far more than it really does."], "caution": "Some of these results are doubtful; see the notes after them.", "structure": {"cell": {"a": 6.038, "b": 5.484, "c": 7.052, "beta": 90.12}, "sites": [["Na", "2a", 0.1493, 0, 0.2502], ["Na", "2a", 0.3256, 0.4939, 0.4918], ["Na", "2a", 0.3288, 0.4976, 0.0053], ["Cr", "2a", 0.1772, 0.9843, 0.7498], ["O", "2a", 0.0915, 0.5806, 0.2474], ["O", "2a", 0.1901, 0.6754, 0.7474], ["O", "2a", 0.3035, 0.084, 0.9526], ["O", "2a", 0.3071, 0.0806, 0.5484]], "relaxed_in": "r²SCAN+U (U = 1 eV on Cr)", "starting_structure": "a calculated one from the Alexandria database"}, "values": {"magnetic_order": "ferromagnetic", "kind_of_order_is_decided_in_this_method": false, "net_moment_μB_per_formula_unit": 1.0, "magnetisation_T": 0.1, "site_moments_μB": {"Cr": 0.78}, "list_of_orders": [{"order": "parallel spins", "energy_meV_per_magnetic_atom": 0}, {"order": "spins opposed in all of the Cr–Cr pairs at 4.95 Å, all at 6.04 Å and none at 7.05 Å", "energy_meV_per_magnetic_atom": 0.6}, {"order": "spins opposed in half of the Cr–Cr pairs at 4.95 Å, none at 6.04 Å and none at 7.05 Å", "energy_meV_per_magnetic_atom": 0.6}, {"order": "spins opposed in half of the Cr–Cr pairs at 4.95 Å, none at 6.04 Å and all at 7.05 Å", "energy_meV_per_magnetic_atom": 0.7}]}, "ground_state": {"method": "r²SCAN+U", "program": "dft", "energy_above_hull_meV_per_atom": 0}, "notes_on_the_results": {"notes": ["By their coarse meshes of k-points, the list's energies can be several meV off.", "The lowest orders that were compared lie within 1 meV per magnetic atom of each other, so in this method the crystal would order only below about 10 K, if at all, unless other pairs of spins couple more strongly.", "The crystal's structure is within 0.1 Å of space group Pmn2_1.", "The crystal's relaxation began in space group Pmn2_1 with 16 atoms in the primitive cell, and didn't keep that symmetry.", "The magnetic order is undecided, since the lowest states are too close to rank with confidence. One of them has opposed spins and no net moment, and the values are for another.", "This is the lowest state found from 13 collinear starts. The list's distances and energies, per Cr, are from rougher runs with fewer k-points, on the structure relaxed from parallel spins. With the full k-points, and relaxed only where that promised a gain, the best other state lies 0.6 meV per Cr higher. In the rougher runs, an opposed order at +0.7 meV per Cr has a gap in r²SCAN+U that is 0.12 eV wider than parallel spins'. The list leaves out further states, from +0.7 up.", "The electrons with a U may settle in several states, and this is the lowest that a search found in this cell. The orbitals with a U have less symmetry than the starting structure, and the atoms were free to follow.", "In our tests on oxides of tetravalent or pentavalent Cr, so narrow a gap in r²SCAN with a U was typically a quarter of HSE06's. So it may be several times too narrow, though the only one that we could set against measurement was too wide."]}}